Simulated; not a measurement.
{"formula": "SrRuSi3", "space_group": "I4mm", "property": "Mössbauer parameters", "of": {"nucleus": "99Ru"}, "method": {"name": "r²SCAN", "program": "dft", "known_error": "In our tests its isomer shifts missed 11 measured ones by 0.06 mm/s on average, of a range of 1.9."}, "notes": ["The parameters are for atoms at rest. Velocities are for the γ ray of 89.4 keV. The coupling is eQVzz, for the excited level's tabulated quadrupole moment Q of +231 mb (Stone, IAEA, INDC(NDS)-0833, 2021).", "The isomer shift is against Ru metal, from the density at the nucleus by a straight line that is fitted to the measured shifts of 11 sites. Four of those are complex ions, which we calculated in salts of our own choice. We haven't compared this nucleus's calculated couplings with measured ones."], "structure": {"cell": {"a": 4.235, "c": 10.124}, "sites": [["Sr", "2a", 0, 0, 0], ["Ru", "2a", 0, 0, 0.3497], ["Si", "2a", 0, 0, 0.5904], ["Si", "4b", 0, 0.5, 0.2413]], "relaxed_in": "r²SCAN", "starting_structure": "a calculated one from the Alexandria database"}, "values": {"sites": {"Ru": {"isomer_shift_mm_per_s": -0.16, "quadrupole_coupling_mm_per_s": -0.14, "Vzz_1e21_V_per_m2": -1.76, "asymmetry": 0, "Vzz_axis": "along c (towards a neighbouring Si)"}}}, "ground_state": {"method": "r²SCAN", "program": "dft", "energy_above_hull_meV_per_atom": 105, "magnetic_order": "none"}, "notes_on_the_results": {"notes": ["By Löwdin's projections, Ru's d orbitals hold 7.61 electrons, and dxy + dx²−y² − (dxz + dyz)/2 − dz² is +0.07, with z along the axis of Vzz. These counts move charge from anions to cations, so they compare only between sites with like neighbours, and to about 0.03 electron. A positive imbalance makes Vzz more positive, but uneven p orbitals, which aren't counted, often outweigh it."]}, "run_times": {"this_property": ["r²SCAN single point with electric field gradients, 2 runs (5 atoms): 15 s (2,025 k-points) and 27 s (4,608 k-points) on 4 vCPUs (AMD EPYC).", "r²SCAN single point (5 atoms, 972 k-points): 9 s on 4 vCPUs (AMD EPYC).", "Together these used 3.4 vCPU-minutes."]}}